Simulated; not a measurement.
{"material": "amorphous SiO₂/largely crystalline HfO₂ with an oxide layer of 50% Cs and 50% Te", "family": "dipole layers between amorphous silica and largely crystalline hafnia", "design": {"dopant": "Te", "codopant": "Cs", "share": 50}, "added_cations_1e14_per_cm2": {"Cs": 3.63, "Te": 3.63}, "method": "Learned potentials made this structure. NEP89 quenched the two films, and PET-MAD relaxed them, and then, with every mass set to 25 u, melted the middle of the stack at 5000 K, held it at 3200 K for 4.5 ps, cooled it to 1400 K in 9 ps and then to 100 K, and relaxed it. r²SCAN at 500 eV (PAW, Γ point, dipole correction) then relaxed it for up to 12 steps, towards 0.12 eV/Å. Atoms tagged 0 stayed where the potentials put them, and those tagged 2 moved as one body. The undoped stacks' and crystalline oxides' values were calculated beforehand in the DFT code, with the same PAW files. A threshold shift is the vacuum step of a blank, which is the same stack with a layer of HfO₂, less this stack's.", "check_against_measurements": "This method missed its check: for six elements, differences between mean shifts were 0.32 V off, where 0.25 was allowed and predicting no change gives 0.44. That supports a large change's direction, and not its size. The other quantities are unchecked. No measured shift was compared for Cs. No measured shift was compared for Te.", "limits": "There is no silicon channel, gate metal or fixed charge, and the layer was put at the interface by hand. The potentials have no explicit long-range electrostatics. PET-MAD's energies favour large dipoles more than r²SCAN's do, so it probably exaggerates differences between layers. The slab's free faces can set its gap. The melt's height is fixed by an assumed volume for each oxide, which the added thickness mostly repeats.", "note": "This is one small glass. Its step scatters from glass to glass by 0.6 to 1.2 V, depending on the layer, so only the mean of many is a prediction. A state's shares are as the DFT code divides it among the atoms, and another division would give other shares.", "zero_of_the_shifts": "The blank only adds HfO₂ to HfO₂, which should shift nothing, yet its vacuum step lies 0.26 ± 0.05 V from that of the stack with no layer, for an unknown cause. So the zero of these shifts is unsure by about that much, and those from the blank were mostly more negative than the measured ones.", "threshold_shift_of_all_cells_V": {"mean": -1.445, "standard_error": 0.093, "cells": 127, "mean_from_the_stack_with_no_layer": -1.183}, "r2SCAN": {"vacuum_step_hafnia_less_silica_eV": -0.441, "slab_gap_eV": 3.323, "highest_filled_state_shares": {"Si": 0.0, "O": 0.82, "Hf": 0.03, "Cs": 0.0, "Te": 0.15}, "lowest_empty_state_shares": {"Si": 0.0, "O": 0.42, "Hf": 0.04, "Cs": 0.04, "Te": 0.49}, "threshold_shift_V": -1.641, "largest_force_left_eV_per_angstrom": 0.251, "dopants": {"Cs": {"effective_coordination_number": 5.78, "oxygen_bond_angstrom": 3.145, "share_of_its_oxygens_on_Si": 0.54, "share_of_its_oxygens_on_Hf": 0.38}, "Te": {"effective_coordination_number": 3.41, "oxygen_bond_angstrom": 1.942, "share_of_its_oxygens_on_Si": 0.25, "share_of_its_oxygens_on_Hf": 0.42}}, "Si_O_Si_bridges": 45, "oxygens_on_one_Si": 6, "O_O_bonds": 0}, "structure_from_the_learned_potentials": {"cell_angstrom": [10.5, 10.5, 30.0], "elements": "Si Si Si O O Si O Si O O O O O Si O Si O Si O O O Si O O Si O O O O O Si Si Si O Si Si O Si O O O O Si O Si O O O O O Si Si O O O Si Si O O O Si O O Si O O O O O O O O Hf O O O Hf O O O O O O O O O O O Hf Hf O O O O Hf O Hf Hf Hf Hf Hf O O O O Hf O Hf O Hf Hf O O O O Hf O O Hf O Hf Hf Hf O O Hf Hf O Hf Hf O O O O Hf O O O O O O O O O O O O Cs Cs O Te O O Cs Te O Te O O O Cs Te", "tags": "100000100111101010100010000011111100110000011010001111111110111101101000122212212212222111111221112121211212122211211122211221112212212111221221111111111111111111", "positions_angstrom": [[4.588, 6.813, 11.732], [4.351, 6.326, 8.707], [2.448, 8.462, 7.858], [2.838, 4.144, 6.018], [7.627, 9.33, 5.161], [5.653, 1.527, 7.608], [5.02, 0.897, 8.93], [7.677, 0.293, 5.855], [6.146, 0.677, 6.288], [0.228, 5.956, 9.931], [7.407, 8.386, 11.738], [4.004, 6.43, 10.277], [3.553, 6.407, 12.895], [7.079, 5.138, 5.961], [8.835, 10.434, 11.819], [1.261, 4.443, 6.268], [0.841, 6.905, 12.876], [0.442, 7.311, 6.209], [3.574, 10.407, 10.798], [1.574, 8.473, 6.475], [0.241, 3.421, 5.467], [9.214, 2.897, 5.783], [8.754, 6.262, 12.459], [8.537, 1.519, 5.124], [8.112, 7.9, 5.791], [5.745, 7.101, 8.549], [7.882, 7.853, 7.412], [10.353, 6.924, 7.66], [9.397, 8.438, 13.94], [2.356, 1.528, 9.168], [0.112, 7.436, 9.206], [9.605, 10.229, 10.408], [7.558, 6.83, 11.507], [9.934, 6.149, 14.955], [7.291, 6.694, 8.401], [4.309, 4.074, 6.697], [6.117, 0.103, 11.729], [7.43, 9.853, 12.413], [3.362, 9.729, 8.206], [4.557, 2.524, 7.009], [8.149, 4.062, 5.399], [8.451, 0.153, 7.273], [8.473, 1.536, 8.141], [9.661, 8.662, 9.866], [3.527, 0.41, 9.287], [7.405, 5.312, 7.552], [1.505, 8.259, 9.164], [3.285, 7.091, 7.773], [7.002, 2.208, 8.211], [9.685, 7.836, 5.356], [4.607, 9.992, 11.96], [9.83, 6.965, 13.512], [7.884, 6.501, 9.911], [1.862, 4.472, 12.97], [0.577, 0.358, 10.628], [1.243, 1.815, 10.343], [2.743, 3.685, 11.815], [8.886, 0.923, 9.556], [1.952, 2.226, 11.729], [4.376, 4.826, 8.131], [2.075, 5.994, 13.465], [6.102, 6.16, 11.871], [0.225, 3.05, 9.922], [0.93, 4.508, 9.51], [0.984, 4.418, 7.888], [2.314, 4.391, 10.344], [4.274, 3.55, 12.092], [9.368, 2.627, 7.381], [7.316, 10.076, 13.973], [7.318, 6.586, 5.226], [1.026, 5.926, 5.63], [5.529, 4.662, 5.771], [1.2, 9.783, 20.826], [3.789, 6.311, 23.053], [6.276, 1.065, 24.812], [3.789, 9.811, 23.055], [6.548, 2.791, 20.681], [6.318, 6.312, 22.856], [1.071, 6.307, 22.876], [5.131, 4.467, 21.256], [6.275, 4.563, 24.81], [3.476, 1.057, 24.873], [5.117, 1.087, 21.146], [8.716, 8.059, 24.876], [1.03, 4.558, 24.833], [6.276, 8.068, 24.806], [9.045, 2.804, 23.061], [7.68, 1.145, 21.063], [6.357, 9.914, 20.728], [4.076, 7.824, 19.352], [5.383, 8.022, 21.129], [10.484, 4.6, 21.209], [6.823, 7.55, 15.589], [6.318, 9.818, 22.852], [2.327, 6.308, 24.456], [10.308, 2.548, 19.214], [1.171, 6.25, 20.678], [9.155, 0.984, 19.632], [10.163, 1.056, 23.356], [8.088, 8.85, 15.496], [7.568, 9.809, 24.44], [10.417, 8.087, 21.198], [1.072, 9.809, 22.875], [9.393, 7.954, 17.039], [5.112, 2.854, 19.188], [2.327, 2.807, 24.456], [2.428, 4.565, 21.111], [10.16, 4.556, 23.358], [0.073, 6.568, 19.072], [7.568, 6.309, 24.443], [2.327, 9.808, 24.456], [9.045, 9.807, 23.059], [7.879, 7.185, 19.888], [1.247, 8.655, 15.911], [6.32, 2.807, 22.853], [1.098, 2.892, 20.676], [4.854, 9.809, 19.352], [7.981, 0.086, 16.714], [7.568, 2.806, 24.442], [3.476, 8.058, 24.872], [4.907, 4.561, 23.337], [3.793, 4.517, 19.697], [6.586, 6.088, 20.759], [1.073, 2.803, 22.874], [3.791, 2.81, 23.057], [9.375, 8.152, 19.099], [3.807, 1.224, 19.389], [0.012, 9.922, 19.194], [4.906, 8.062, 23.334], [4.908, 1.061, 23.336], [2.382, 0.928, 20.716], [1.032, 8.06, 24.833], [8.714, 4.556, 24.874], [2.936, 0.35, 17.754], [10.161, 8.059, 23.358], [7.611, 4.412, 20.49], [10.397, 1.035, 21.286], [7.648, 2.09, 18.646], [1.032, 1.06, 24.833], [8.718, 1.055, 24.875], [2.506, 8.295, 20.53], [9.046, 6.308, 23.064], [3.474, 4.56, 24.871], [2.143, 6.174, 15.071], [3.817, 8.222, 17.348], [4.726, 8.398, 11.89], [2.597, 2.94, 19.176], [5.033, 5.396, 15.669], [0.729, 0.731, 14.028], [5.254, 6.114, 19.213], [4.972, 1.437, 14.477], [7.891, 9.732, 19.435], [6.312, 2.36, 16.08], [8.709, 4.613, 17.681], [0.668, 6.93, 16.33], [2.737, 6.183, 19.186], [3.268, 9.697, 16.308], [5.147, 10.448, 15.838], [4.016, 0.011, 13.365], [3.4, 2.01, 15.182], [6.842, 3.125, 11.176], [6.521, 1.046, 17.409]]}, "structure_after_r2SCAN": {"cell_angstrom": [10.5, 10.5, 30.0], "elements": "Si Si Si O O Si O Si O O O O O Si O Si O Si O O O Si O O Si O O O O O Si Si Si O Si Si O Si O O O O Si O Si O O O O O Si Si O O O Si Si O O O Si O O Si O O O O O O O O Hf O O O Hf O O O O O O O O O O O Hf Hf O O O O Hf O Hf Hf Hf Hf Hf O O O O Hf O Hf O Hf Hf O O O O Hf O O Hf O Hf Hf Hf O O Hf Hf O Hf Hf O O O O Hf O O O O O O O O O O O O Cs Cs O Te O O Cs Te O Te O O O Cs Te", "tags": "100000100111101010100010000011111100110000011010001111111110111101101000122212212212222111111221112121211212122211211122211221112212212111221221111111111111111111", "positions_angstrom": [[4.578, 6.724, 11.726], [4.351, 6.326, 8.707], [2.448, 8.462, 7.858], [2.838, 4.144, 6.018], [7.627, 9.33, 5.161], [5.653, 1.527, 7.608], [5.033, 0.887, 8.929], [7.677, 0.293, 5.855], [6.146, 0.677, 6.288], [0.213, 5.934, 9.917], [7.458, 8.26, 11.751], [3.973, 6.402, 10.264], [3.544, 6.312, 12.885], [7.079, 5.138, 5.961], [8.817, 10.356, 11.826], [1.261, 4.443, 6.268], [0.819, 6.693, 12.785], [0.442, 7.311, 6.209], [3.62, 10.341, 10.79], [1.574, 8.473, 6.475], [0.241, 3.421, 5.467], [9.214, 2.897, 5.783], [8.724, 6.04, 12.387], [8.537, 1.519, 5.124], [8.112, 7.9, 5.791], [5.745, 7.101, 8.549], [7.882, 7.853, 7.412], [10.353, 6.924, 7.66], [9.424, 8.071, 14.042], [2.368, 1.495, 9.174], [0.114, 7.419, 9.207], [9.583, 10.2, 10.409], [7.547, 6.707, 11.483], [9.945, 5.661, 14.781], [7.291, 6.694, 8.401], [4.309, 4.074, 6.697], [6.118, -0.024, 11.839], [7.451, 9.709, 12.457], [3.362, 9.729, 8.206], [4.557, 2.524, 7.009], [8.149, 4.062, 5.399], [8.451, 0.153, 7.273], [8.473, 1.536, 8.141], [9.651, 8.64, 9.848], [3.548, 0.389, 9.302], [7.405, 5.312, 7.552], [1.504, 8.246, 9.161], [3.285, 7.091, 7.773], [7.002, 2.208, 8.211], [9.685, 7.836, 5.356], [4.586, 9.889, 12.0], [9.827, 6.652, 13.458], [7.897, 6.457, 9.884], [1.924, 4.322, 13.028], [0.554, 0.33, 10.601], [1.238, 1.777, 10.332], [2.763, 3.614, 11.795], [8.856, 0.9, 9.559], [1.96, 2.164, 11.713], [4.376, 4.826, 8.131], [2.078, 5.873, 13.445], [6.084, 6.056, 11.811], [0.222, 3.013, 9.904], [0.914, 4.482, 9.513], [0.984, 4.418, 7.888], [2.278, 4.37, 10.369], [4.303, 3.514, 11.972], [9.368, 2.627, 7.381], [7.418, 9.822, 14.028], [7.318, 6.586, 5.226], [1.026, 5.926, 5.63], [5.529, 4.662, 5.771], [0.791, 8.77, 20.785], [3.386, 5.282, 23.005], [5.873, 0.035, 24.764], [3.386, 8.781, 23.007], [6.168, 1.773, 20.653], [5.915, 5.282, 22.807], [0.668, 5.278, 22.828], [4.727, 3.459, 21.2], [5.872, 3.533, 24.762], [3.074, 0.028, 24.825], [4.704, 0.094, 21.088], [8.313, 7.029, 24.828], [0.628, 3.528, 24.784], [5.873, 7.038, 24.757], [8.642, 1.775, 23.013], [7.277, 0.085, 21.071], [5.942, 8.924, 20.698], [3.686, 6.797, 19.384], [5.018, 6.992, 21.079], [10.086, 3.576, 21.127], [6.623, 7.244, 15.415], [5.915, 8.788, 22.803], [1.925, 5.279, 24.408], [9.935, 1.482, 19.147], [0.775, 5.206, 20.622], [8.731, -0.046, 19.59], [9.76, 0.026, 23.308], [7.979, 8.442, 15.486], [7.166, 8.78, 24.392], [9.958, 7.049, 21.113], [0.669, 8.78, 22.827], [9.22, 7.193, 16.941], [4.706, 1.848, 19.148], [1.924, 1.777, 24.408], [2.028, 3.531, 21.049], [9.757, 3.526, 23.31], [-0.263, 5.587, 18.954], [7.166, 5.279, 24.395], [1.924, 8.779, 24.408], [8.642, 8.777, 23.011], [7.468, 6.032, 19.636], [1.062, 8.164, 16.35], [5.917, 1.778, 22.805], [0.702, 1.849, 20.612], [4.427, 8.791, 19.336], [7.781, -0.55, 16.91], [7.165, 1.776, 24.394], [3.073, 7.029, 24.824], [4.504, 3.531, 23.288], [3.396, 3.493, 19.636], [6.195, 5.05, 20.705], [0.67, 1.773, 22.826], [3.388, 1.78, 23.009], [8.991, 7.128, 19.126], [3.432, 0.216, 19.305], [-0.382, 8.908, 19.16], [4.503, 7.033, 23.286], [4.505, 0.031, 23.288], [1.982, -0.133, 20.597], [0.629, 7.03, 24.785], [8.312, 3.526, 24.826], [2.749, -0.569, 17.513], [9.758, 7.029, 23.31], [7.241, 3.398, 20.576], [9.991, 0.008, 21.235], [7.225, 1.203, 18.819], [0.629, 0.03, 24.785], [8.315, 0.025, 24.826], [2.093, 7.265, 20.53], [8.643, 5.278, 23.016], [3.072, 3.53, 24.823], [2.097, 6.141, 15.038], [3.472, 7.178, 17.372], [4.734, 8.303, 11.898], [2.191, 1.91, 19.121], [4.946, 4.921, 15.681], [0.908, 0.723, 14.181], [4.853, 5.082, 19.166], [4.926, 1.162, 14.603], [7.495, 8.658, 19.454], [6.188, 1.833, 16.329], [8.469, 3.56, 17.741], [0.429, 6.324, 16.363], [2.343, 5.176, 19.163], [2.997, 8.587, 16.247], [5.069, 10.08, 15.71], [3.898, -0.108, 13.358], [3.413, 1.898, 15.269], [6.867, 2.973, 11.29], [6.151, 0.292, 17.405]]}, "run_times": ["melt and quench of 2 cells with the learned potential PET-MAD, 64 runs (162 atoms): 2,031 to 5,428 s each on 4 vCPUs (AMD EPYC, Intel Xeon).", "r²SCAN relaxation, 127 runs (162 atoms): 138 to 1,164 s each on 16 vCPUs (AMD EPYC, Intel Xeon).", "HSE06 single point, 4 runs (162 atoms): 661 to 1,314 s each on 16 vCPUs (AMD EPYC, Intel Xeon)."]}